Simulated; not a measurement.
{"formula": "Cu2SO4", "space_group": "Fddd", "property": "surface energy and band edges", "of": {"face": "(1 1 1)", "termination": "Cu, with O at 0.36 Å beneath it as cut"}, "method": {"name": "r²SCAN+rVV10 on a slab, with HSE06 for the band edges that are marked so", "program": "dft", "known_error": "In our tests on ten faces, ionisation energies were on average 0.4 eV off in HSE06 and 0.8 in r²SCAN, and up to 1.1 and 1.7 too low (MgO), and seven faces' affinities 0.3 and 0.4 eV off on average, and up to 0.9 and 1.2; the surface energy is untested."}, "notes": ["The cut breaks 13.6 Cu–O (1.90 to 2.49 Å) bonds per nm², for the two new faces together.", "The slab is bare and stoichiometric. A learned potential (PET-OMat) chose its cut and starting positions, from which r²SCAN+rVV10 relaxed it, with its middle held. A reconstruction may have been missed.", "The remaining notes are on the crystal's structure and ground state.", "r²SCAN binds monovalent Cu in oxides too weakly against divalent Cu and the metal, by about 0.1 eV for each Cu atom in our test against measurement. So it makes Cu₂O unstable against CuO and Cu, though the real one is stable.", "r²SCAN+rVV10 puts Cu's and Ag's filled d levels too high, so such a compound's gap is typically 0.8 to 1.5 eV too narrow, and can close."], "structure": {"origin_choice": 2, "cell": {"a": 4.298, "b": 10.918, "c": 14.479}, "sites": [["Cu", "16g", 0.125, 0.125, 0.4303], ["S", "8a", 0.125, 0.125, 0.125], ["O", "32h", 0.0709, 0.2971, 0.4355]], "relaxed_in": "r²SCAN+rVV10", "starting_structure": "a calculated one from the Materials Project", "slab": {"atoms": 70, "thickness_A": 19.3, "surface_cell": {"a": 5.87, "b": 7.55, "gamma": 84.0}}}, "values": {"surface_energy_J_per_m2": 0.39, "ionisation_energy_eV": 5.13, "electron_affinity_eV": 3.57, "ionisation_energy_hse06_eV": 6.02, "electron_affinity_hse06_eV": 3.03, "gap_at_face_eV": 1.56, "tensile_surface_stress_averaged_over_directions_N_per_m": -0.3, "outer_atoms_move_out_from_slab_middle_A": {"Cu": -0.61}}, "ground_state": {"method": "r²SCAN+rVV10", "program": "dft", "energy_above_hull_meV_per_atom": 86, "magnetic_order": "none"}, "run_times": {"this_property": ["The learned potential PET-OMat, first guess at the structure, which DFT may not use (14 atoms): 12 s on 4 vCPUs (Intel Xeon).", "The learned potential PET-OMat, screening and relaxations of candidate slabs, 4 runs: from 4.5 min (at most 128 atoms, 1 face) to 15 min (at most 128 atoms, 15 faces) on 16 vCPUs (AMD EPYC), summing to 32 min.", "r²SCAN+rVV10 relaxation in a fixed cell, 6 runs (cell with vacuum): from 9 s (42 atoms, 12 k-points, 4 steps) to 46 s (70 atoms, 9 k-points, 7 steps) on 16 vCPUs (AMD EPYC), summing to 2.6 min.", "r²SCAN+rVV10 single point, 7 runs (cell with vacuum): from 9 s (28 atoms, 20 k-points) to 30 s (70 atoms, 12 k-points) on 16 vCPUs (AMD EPYC), summing to 2.2 min.", "r²SCAN+rVV10 single point, 5 runs: from 14 s (14 atoms, 80 k-points) to 34 s (42 atoms, 6 k-points, cell with vacuum) on 4 vCPUs (AMD EPYC), summing to 97 s.", "r²SCAN+rVV10 single point with band energies, 3 runs (cell with vacuum): from 44 s (70 atoms, 15 k-points, bands at 21 k-points) to 68 s (70 atoms, 12 k-points, bands at 29 k-points) on 16 vCPUs (AMD EPYC), summing to 2.7 min.", "r²SCAN+rVV10 single point with band energies, 2 runs (14 atoms, bands at 1 k-point): 10 s (75 k-points) and 11 s (81 k-points) on 4 vCPUs (AMD EPYC).", "HSE06 single point with band energies (14 atoms, 81 k-points, bands at 3 k-points): 23 s on 16 vCPUs (AMD EPYC).", "HSE06 single point, 3 runs (cell with vacuum): from 31 s (28 atoms, 9 k-points) to 66 s (42 atoms, 6 k-points) on 16 vCPUs (AMD EPYC), summing to 2.6 min.", "Together these used 11 vCPU-hours.", "These runs were for 3 cuts of its faces together."]}}